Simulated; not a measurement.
{"formula": "CaMg4Pd2", "space_group": "P4_2/mnm", "property": "relaxed structure and formation energy", "method": {"name": "r²SCAN", "program": "dft", "known_error": "On alloys and other crystals with few anions or none in our tests, it missed measured formation enthalpies by 0.05 eV per atom and volumes by 1.5% on average. Its competing phases and elements may have used any of our builds. Put on one zero, their energies agreed within 0.13 meV per atom in nine of ten, but about one magnetic run in fifty ended in another state."}, "notes": ["A learned potential took the relaxation's first steps, and DFT finished it. No distortion of lower symmetry was looked for, except any that an order of spins or orbitals brings, so the crystal may be unstable against one.", "The hull is built from a list of measured and predicted phases of these elements, in the same method. Most of those were relaxed by a learned potential and then loosely by DFT, which in a few left the potential's cell as it was.", "In our tests the cohesive energies of 22 transition metals missed by 0.4 eV per atom on average, and a compound carries its elements' errors in proportion.", "The states at the Fermi level are averaged over about 0.1 eV.", "The formation energy is relative to fcc Ca, hcp Mg and fcc Pd (ferromagnetic in r²SCAN, unlike the real metal; the moments lower that metal by about 10 meV per Pd atom).", "Our list of phases has no other structure of this formula, so none was compared."], "values": {"formation_energy_eV_per_atom": -0.469, "energy_above_hull_meV_per_atom": 29, "cohesive_energy_eV_per_atom": 2.92, "band_gap_eV": 0.0, "states_at_fermi_level_per_eV_per_atom": 0.43, "unenhanced_sommerfeld_coefficient_mJ_per_K2_per_mol_of_atoms": 1.01, "density_g_per_cm3": 3.95, "volume_Å3_per_atom": 21.02, "magnetic_order": "none", "dimensions_of_bonding": 3, "is_polar": false, "nearest_neighbours_Å": {"Mg–Pd": 2.72, "Ca–Pd": 3.09}, "neighbours": {"Ca": "6 Pd (2 at 3.09 and 4 at 3.48 Å, the nearest two 180° apart) and 12 Mg (8 at 3.58 and 4 at 3.65 Å)", "Mg": "3 Pd (2 at 2.72 and 1 at 2.73 Å), 6 Mg (1 at 2.87, 1 at 3.05 and 4 at 3.08 Å) and 3 Ca (2 at 3.58 and 1 at 3.65 Å)", "Pd": "6 Mg (4 at 2.72 and 2 at 2.73 Å) and 3 Ca (1 at 3.09 and 2 at 3.48 Å)"}, "lowest_mixture_of_other_formulas": [{"formula": "Mg5Pd2", "space_group": "P6_3/mmc", "share_of_atoms": 0.5, "formation_energy_eV_per_atom": -0.468, "structure_is_from": "the Materials Project"}, {"formula": "CaMg2Pd", "space_group": "Cmcm", "share_of_atoms": 0.286, "formation_energy_eV_per_atom": -0.476, "structure_is_by_analogy": true}, {"formula": "CaMgPd", "space_group": "Pnma", "share_of_atoms": 0.214, "formation_energy_eV_per_atom": -0.6, "structure_is_from": "the Materials Project"}], "energy_above_that_mixture_meV_per_atom": 29}, "structure": {"cell": {"a": 8.166, "c": 4.414}, "sites": [["Ca", "2a", 0, 0, 0], ["Mg", "8i", 0.1659, 0.5854, 0], ["Pd", "4f", 0.2674, 0.2674, 0]], "relaxed_in": "r²SCAN", "before_relaxation": {"source": "a calculated one from the Alexandria database", "space_group": "P4_2/mnm", "cell": {"a": 8.149, "c": 4.499}, "sites": [["Ca", "2a", 0, 0, 0], ["Mg", "8i", 0.1636, 0.5872, 0], ["Pd", "4f", 0.2674, 0.2674, 0]]}}, "notes_on_the_results": {"notes": ["The relaxed crystal is itself among the listed phases, one from Alexandria.", "No moments survive from a start with parallel spins."]}, "run_times": {"relaxation_and_ground_state": ["The learned potential PET-MAD, first guess at the structure, which DFT may not use (14 atoms): 14 s on 4 vCPUs (AMD EPYC).", "r²SCAN single point, 2 runs (14 atoms): 9 s (108 k-points, light settings) and 14 s (32 k-points, spin-polarised) on 4 vCPUs.", "r²SCAN single point, 2 runs (14 atoms): 3 s (108 k-points, spin-polarised, light settings) and 3 s (300 k-points) on one H100 GPU.", "r²SCAN relaxation (14 atoms, 160 k-points, 6 steps): 20 s on 4 vCPUs (AMD EPYC 9R45).", "r²SCAN single point with band energies (14 atoms, 160 k-points, bands at 103 k-points): 26 s on 4 vCPUs (AMD EPYC).", "Together these used 5.5 vCPU-minutes and 5 s of an H100."]}}